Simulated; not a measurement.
{"formula": "Ba3Cu2Ga3", "space_group": "C2/m", "property": "electric field gradients and quadrupole couplings", "method": {"name": "r²SCAN", "program": "dft", "known_error": "In our tests on 74 crystals, 83 quadrupole couplings of various elements lay typically 10% from the measured ones, and within 25% four times in five, though small ones can be far off."}, "notes": ["The gradients are for atoms at rest. Vzz is the tensor's principal value of largest size. A coupling is the size of eQVzz/h, for the isotope's tabulated quadrupole moment Q (Stone, IAEA, INDC(NDS)-0833, 2021). A site's number counts its element's sites in the structure's order."], "caution": "Some of these results are doubtful; see the notes after them.", "values": {"sites": {"Ba1": {"Vzz_1e21_V_per_m2": 4.64, "asymmetry": 0.18, "isotope": "137Ba", "quadrupole_coupling_size_MHz": 26.5, "highest_NQR_line_MHz": 13.3}, "Ba2": {"Vzz_1e21_V_per_m2": -6.86, "asymmetry": 0.5, "isotope": "137Ba", "quadrupole_coupling_size_MHz": 39.1, "highest_NQR_line_MHz": 20.4}, "Cu": {"Vzz_1e21_V_per_m2": 6.22, "asymmetry": 0.82, "Vzz_axis": "at 85° to its shortest bond (to Ga)", "isotope": "63Cu", "quadrupole_coupling_size_MHz": 33.1, "highest_NQR_line_MHz": 18.3}, "Ga1": {"Vzz_1e21_V_per_m2": 1.44, "asymmetry": 0.03, "isotope": "69Ga", "quadrupole_coupling_size_MHz": 5.97, "highest_NQR_line_MHz": 2.99}, "Ga2": {"Vzz_1e21_V_per_m2": 7.5, "asymmetry": 0.96, "isotope": "69Ga", "quadrupole_coupling_size_MHz": 31.0, "highest_NQR_line_MHz": 17.7}}}, "structure": {"cell": {"a": 18.286, "b": 4.275, "c": 5.908, "beta": 98.18}, "sites": [["Ba", "2a", 0, 0, 0], ["Ba", "4i", 0.1503, 0, 0.5477], ["Cu", "4i", 0.2206, 0, 0.062], ["Ga", "2d", 0, 0.5, 0.5], ["Ga", "4i", 0.3431, 0, 0.9375]], "relaxed_in": "r²SCAN", "starting_structure": "a calculated one from the Alexandria database"}, "ground_state": {"method": "r²SCAN", "program": "dft", "energy_above_hull_meV_per_atom": 66, "magnetic_order": "none"}, "notes_on_the_results": {"notes": ["By Löwdin's projections, Cu's d orbitals hold 9.72 electrons, and dxy + dx²−y² − (dxz + dyz)/2 − dz² is −0.06, with z along the axis of Vzz. These counts move charge from anions to cations, so they compare only between sites with like neighbours, and to about 0.03 electron. A positive imbalance makes Vzz more positive, but uneven p orbitals, which aren't counted, often outweigh it.", "At Ba1, Ba2, Ga1 and Ga2, a coarser mesh of k-points may change the gradient by up to a quarter, or by 0.04 × 10²¹ V/m² where it is small.", "Where the asymmetry is near 1, Vzz's sign and axis say little."]}, "run_times": {"this_property": ["r²SCAN single point with electric field gradients, 2 runs (8 atoms): 20 s (900 k-points) and 41 s (1,920 k-points) on 16 vCPUs (AMD EPYC).", "r²SCAN single point (8 atoms, 450 k-points): 17 s on 16 vCPUs (AMD EPYC).", "Together these used 21 vCPU-minutes."]}}